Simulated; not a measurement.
{"formula": "LaCuAl4", "space_group": "Cmcm", "property": "electric field gradients and quadrupole couplings", "method": {"name": "r²SCAN", "program": "dft", "known_error": "In our tests on 74 crystals, 83 quadrupole couplings of various elements lay typically 10% from the measured ones, and within 25% four times in five, though small ones can be far off."}, "notes": ["The gradients are for atoms at rest. Vzz is the tensor's principal value of largest size. A coupling is the size of eQVzz/h, for the isotope's tabulated quadrupole moment Q (Stone, IAEA, INDC(NDS)-0833, 2021). A site's number counts its element's sites in the structure's order."], "caution": "Some of these results are doubtful; see the notes after them.", "structure": {"cell": {"a": 4.18, "b": 15.935, "c": 6.748}, "sites": [["La", "4c", 0, 0.3877, 0.25], ["Cu", "4c", 0, 0.7288, 0.25], ["Al", "4a", 0, 0, 0], ["Al", "4c", 0, 0.5787, 0.25], ["Al", "8f", 0, 0.1874, 0.0567]], "relaxed_in": "r²SCAN", "starting_structure": "a calculated one from the Alexandria database"}, "values": {"sites": {"La": {"Vzz_1e21_V_per_m2": 7.15, "asymmetry": 0.67, "isotope": "139La", "quadrupole_coupling_size_MHz": 35.6, "highest_NQR_line_MHz": 7.27}, "Cu": {"Vzz_1e21_V_per_m2": 0.91, "asymmetry": 0.45, "Vzz_axis": "along c", "isotope": "63Cu", "quadrupole_coupling_size_MHz": 4.86, "highest_NQR_line_MHz": 2.51}, "Al1": {"Vzz_1e21_V_per_m2": 1.54, "asymmetry": 0.66, "isotope": "27Al", "quadrupole_coupling_size_MHz": 5.45, "highest_NQR_line_MHz": 1.53}, "Al2": {"Vzz_1e21_V_per_m2": -2.3, "asymmetry": 0.6, "isotope": "27Al", "quadrupole_coupling_size_MHz": 8.16, "highest_NQR_line_MHz": 2.31}, "Al3": {"Vzz_1e21_V_per_m2": -1.94, "asymmetry": 0.58, "isotope": "27Al", "quadrupole_coupling_size_MHz": 6.89, "highest_NQR_line_MHz": 1.96}}}, "ground_state": {"method": "r²SCAN", "program": "dft", "energy_above_hull_meV_per_atom": 44, "magnetic_order": "none"}, "notes_on_the_results": {"notes": ["At Cu, a coarser mesh of k-points changes the gradient by 10%.", "By Löwdin's projections, Cu's d orbitals hold 9.67 electrons, and dxy + dx²−y² − (dxz + dyz)/2 − dz² is 0.00, with z along the axis of Vzz. These counts move charge from anions to cations, so they compare only between sites with like neighbours, and to about 0.03 electron. A positive imbalance makes Vzz more positive, but uneven p orbitals, which aren't counted, often outweigh it.", "At La, Al1, Al2 and Al3, a coarser mesh of k-points may change the gradient by up to a quarter, or by 0.04 × 10²¹ V/m² where it is small."]}, "run_times": {"this_property": ["r²SCAN single point with electric field gradients (12 atoms, 800 k-points): 14 s on 16 vCPUs (AMD EPYC).", "r²SCAN single point with electric field gradients (12 atoms, 384 k-points): 30 s on 4 vCPUs (AMD EPYC).", "r²SCAN single point (12 atoms, 384 k-points): 27 s on 4 vCPUs (AMD EPYC).", "Together these used 7.5 vCPU-minutes."]}}